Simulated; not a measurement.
{"formula": "HfNiRu2B", "space_group": "P4/mmm", "property": "relaxed structure and formation energy", "method": {"name": "r²SCAN", "program": "dft", "known_error": "On magnetic metals in our tests, it missed measured formation enthalpies by 0.08 eV per atom and volumes by 2% on average. Its competing phases and elements may have used any of our builds. Put on one zero, their energies agreed within 0.13 meV per atom in nine of ten, but about one magnetic run in fifty ended in another state."}, "notes": ["A learned potential took the relaxation's first steps, and DFT finished it. No distortion of lower symmetry was looked for, except any that an order of spins or orbitals brings, so the crystal may be unstable against one.", "The values with spin–orbit coupling rest on a further run, with no atom moved and the spins started along c. All the others leave it out.", "The hull is built from a list of measured and predicted phases of these elements, in the same method. Most of those were relaxed by a learned potential and then loosely by DFT, which in a few left the potential's cell as it was.", "In our tests the cohesive energies of 22 transition metals missed by 0.4 eV per atom on average, and a compound carries its elements' errors in proportion.", "The states at the Fermi level are averaged over about 0.1 eV.", "Our list of phases has no other structure of this formula, so none was compared."], "caution": "Some of these results are doubtful; see the notes after them.", "values": {"formation_energy_eV_per_atom": -0.527, "energy_above_hull_meV_per_atom": 35, "cohesive_energy_eV_per_atom": 6.49, "band_gap_eV": 0.0, "states_at_fermi_level_per_eV_per_atom": 0.23, "unenhanced_sommerfeld_coefficient_mJ_per_K2_per_mol_of_atoms": 0.55, "density_g_per_cm3": 11.49, "volume_Å3_per_atom": 13.02, "magnetic_order": "ferromagnetic", "kind_of_order_is_decided_in_this_method": true, "net_moment_μB_per_formula_unit": 0.93, "formation_energy_with_spin_orbit_eV_per_atom": -0.527, "band_gap_with_spin_orbit_eV": 0.0, "states_at_fermi_level_with_spin_orbit_per_eV_per_atom": 0.24, "dimensions_of_bonding": 3, "is_polar": false, "nearest_neighbours_Å": {"Ni–B": 1.91, "Ru–B": 2.06, "Hf–Ru": 2.81}, "neighbours": {"Hf": "8 Ru at 2.81 Å and 4 Ni at 2.92 Å [cuboctahedron]", "Ni": "2 B at 1.91 Å (180° apart), 8 Ru at 2.81 Å and 4 Hf at 2.92 Å", "Ru": "2 B at 2.06 Å (180° apart), 4 Hf at 2.81 Å, 4 Ni at 2.81 Å and 4 Ru at 2.92 Å", "B": "2 Ni at 1.91 Å and 4 Ru at 2.06 Å [BNi₂Ru₄ octahedron]"}, "shortest_distances_of_other_pairs_Å": {"Hf–Hf": 3.83, "Ni–Ni": 3.83}, "lowest_mixture_of_other_formulas": [{"formula": "Hf3Ru5B2", "space_group": "P4/mbm", "share_of_atoms": 0.5, "formation_energy_eV_per_atom": -0.73, "structure_is_by_analogy": true}, {"formula": "Hf3Ni20B6", "space_group": "Fm-3m", "share_of_atoms": 0.29, "formation_energy_eV_per_atom": -0.444, "structure_is_from": "the Materials Project"}, {"formula": "Hf2Ru5B4", "space_group": "Pbam", "share_of_atoms": 0.11, "formation_energy_eV_per_atom": -0.624, "structure_is_by_analogy": true}, {"formula": "Ru", "share_of_atoms": 0.1}], "energy_above_that_mixture_meV_per_atom": 35}, "structure": {"cell": {"a": 4.124, "c": 3.826}, "sites": [["Hf", "1a", 0, 0, 0], ["Ni", "1c", 0.5, 0.5, 0], ["Ru", "2e", 0, 0.5, 0.5], ["B", "1d", 0.5, 0.5, 0.5]], "relaxed_in": "r²SCAN", "before_relaxation": {"source": "a calculated one from the Alexandria database", "space_group": "P4/mmm", "cell": {"a": 4.149, "c": 3.858}, "sites": [["Hf", "1a", 0, 0, 0], ["Ni", "1c", 0.5, 0.5, 0], ["Ru", "2e", 0, 0.5, 0.5], ["B", "1d", 0.5, 0.5, 0.5]]}}, "notes_on_the_results": {"notes": ["The formation energy is relative to hcp Hf, ferromagnetic fcc Ni, hcp Ru and α-rhombohedral B.", "DFT often gives a metal weak moments that the real one lacks, so this one's may not be real.", "Its electrons could fill whole bands, but these overlap the next by at least 1.35 eV."]}, "run_times": {"relaxation_and_ground_state": ["The learned potential PET-OMat, first guess at the structure, which DFT may not use (5 atoms): 12 s on 4 vCPUs (AMD EPYC).", "r²SCAN single point, 13 runs: from 5 s (5 atoms, 490 k-points, light settings) to 28 s (10 atoms, 252 k-points, spin-polarised, light settings) on 4 vCPUs (AMD EPYC), summing to 2.5 min.", "r²SCAN single point, 2 runs (10 atoms, spin-polarised): 10 s (288 k-points, light settings) and 11 s (9×9×9 k-mesh) on 16 vCPUs.", "r²SCAN relaxation (5 atoms, 588 k-points, spin-polarised, 4 steps): 15 s on 4 vCPUs (AMD EPYC).", "r²SCAN single point, 2 runs (10 atoms, spin-polarised, light settings): 55 s (294 k-points) and 62 s (250 k-points) on 4 vCPUs (AMD EPYC).", "r²SCAN single point with band energies (5 atoms, 1,458 k-points, bands at 291 k-points, spin-polarised): 13 s on 16 vCPUs (AMD EPYC).", "r²SCAN single point with density of states (5 atoms, 250 k-points, 2,000-point k-mesh for the density of states, spin-polarised): 17 s on 4 vCPUs (AMD EPYC).", "r²SCAN+SOC single point with density of states (5 atoms, 250 k-points, 2,000-point k-mesh for the density of states): 14 s on 16 vCPUs (AMD EPYC).", "Together these used 34 vCPU-minutes."]}}